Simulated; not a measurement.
{"formula": "Ca2BiO2(AsO4)", "space_group": "Cmc2_1", "property": "Seebeck coefficient against doping and temperature", "of": {"carriers": "holes"}, "method": {"name": "Boltzmann equation at a constant relaxation time, on r²SCAN's bands with spin–orbit coupling", "program": "The DFT code and BoltzTraP2 26.3.1"}, "notes": ["BoltzTraP2 interpolated the bands from 108 k-points that symmetry leaves distinct, and misses further points near the edges by about 1 meV.", "Each mass is that of one parabolic band with as many holes and the same conductivity or Seebeck coefficient.", "The values without an axis are for grains of all orientations side by side.", "While one sign of carrier conducts, the coefficient depends on how the relaxation time changes with energy, and not on its length. The second set of values has scattering in proportion to the density of states, which in doped crystals missed measurements by more, nearly always falling short, and sometimes had the wrong sign.", "Doping only moves the Fermi level in the static crystal's bands, which is crude at 10²¹ per cm³. Phonon drag and polarons are left out, and whether the crystal can be so doped or so heated isn't calculated.", "The remaining notes are on the crystal's structure and ground state.", "With spin–orbit coupling a gap in r²SCAN is usually too narrow, so it needn't be nearer the real one than the gap without."], "caution": "Some of these results are doubtful; see the notes after them.", "values": {"net_doping_per_cm3": [1e+18, 1e+19, 1e+20, 1e+21], "seebeck_coefficient_microvolt_per_K": {"300 K": [743, 545, 347, 156], "600 K": [787, 588, 390, 187], "900 K": [799, 601, 402, 197]}, "seebeck_coefficient_with_scattering_by_density_of_states_microvolt_per_K": {"300 K": [739, 541, 348, 188], "600 K": [821, 623, 425, 225], "900 K": [829, 631, 432, 226]}, "seebeck_coefficient_by_axis_microvolt_per_K": {"a": {"300 K": [719, 520, 321, 113], "600 K": [737, 538, 339, 128], "900 K": [748, 550, 351, 142]}, "b": {"300 K": [681, 483, 284, 78], "600 K": [714, 516, 316, 107], "900 K": [733, 534, 335, 128]}, "c": {"300 K": [790, 592, 393, 196], "600 K": [814, 615, 416, 209], "900 K": [816, 618, 419, 211]}}, "conductivity_over_relaxation_time_1e18_per_ohm_m_s": {"300 K": [0.0034, 0.034, 0.34, 3.1], "600 K": [0.003, 0.03, 0.3, 2.9], "900 K": [0.0027, 0.027, 0.27, 2.6]}, "conductivity_over_relaxation_time_by_axis_1e18_per_ohm_m_s": {"a": {"300 K": [0.0015, 0.015, 0.14, 1.3], "600 K": [0.00095, 0.0094, 0.093, 0.78], "900 K": [0.00068, 0.0068, 0.067, 0.57]}, "b": {"300 K": [0.0034, 0.034, 0.33, 2.3], "600 K": [0.0017, 0.017, 0.17, 1.3], "900 K": [0.0011, 0.011, 0.11, 0.88]}, "c": {"300 K": [0.0053, 0.053, 0.53, 5.9], "600 K": [0.0064, 0.064, 0.64, 6.7], "900 K": [0.0064, 0.064, 0.64, 6.5]}}, "fermi_level_below_the_valence_band_top_eV": {"300 K": [-0.17, -0.11, -0.05, 0.03], "600 K": [-0.38, -0.26, -0.14, 0.0], "900 K": [-0.59, -0.41, -0.23, -0.04]}, "conductivity_mass_in_electron_masses": {"300 K": [8.3, 8.3, 8.4, 9.0], "600 K": [9.4, 9.4, 9.4, 9.7], "900 K": [10, 10, 10, 11]}, "seebeck_mass_in_electron_masses": {"300 K": [6.9, 6.9, 6.9, 6.5], "600 K": [4.8, 4.8, 4.8, 4.3], "900 K": [3.6, 3.6, 3.5, 3.1]}, "highest_power_factor_over_relaxation_time_1e10_W_per_m_K2_s": {"300 K": 7.7, "600 K": 10, "900 K": 10}, "doping_at_that_power_factor_per_cm3": {"300 K": 9e+20, "600 K": 1e+21, "900 K": 1e+21}, "seebeck_coefficient_at_that_power_factor_microvolt_per_K": {"300 K": 168, "600 K": 190, "900 K": 197}, "gap_of_these_bands_eV": 3.45}, "structure": {"cell": {"a": 8.872, "b": 11.927, "c": 5.553}, "sites": [["Ca", "8b", 0.1973, 0.1061, 0], ["Bi", "4a", 0, 0.4099, 0.0096], ["As", "4a", 0, 0.1821, 0.4561], ["O", "4a", 0, 0.0522, 0.3276], ["O", "4a", 0, 0.1823, 0.7599], ["O", "8b", 0.1523, 0.4977, 0.7498], ["O", "8b", 0.1566, 0.2447, 0.344]], "relaxed_in": "r²SCAN", "starting_structure": "a measured one from the Crystallography Open Database"}, "ground_state": {"method": "r²SCAN", "program": "dft", "energy_above_hull_meV_per_atom": 0, "magnetic_order": "none"}, "notes_on_the_results": {"notes": ["The holes are so heavy that they may hop rather than move in bands, which the calculation assumes.", "The bands have a gap of 3.45 eV, against a gap of 3.80 eV without spin–orbit coupling.", "Within 0.3 eV of their top, the valence bands have maxima at the zone-boundary point k = (0, 1, 0) (one valley). Here k is in the reciprocal axes of the conventional cell. Valleys with a barrier of under 15 meV between them count as one.", "The highest power factor is sought among the dopings of 10¹⁷ to 10²¹ per cm³ that give the coefficient the carriers' own sign, and leave the Fermi level within 0.5 eV of the gap. At 900 K it is still rising at one of those limits.", "The remaining notes are on the crystal's structure and ground state.", "Without spin–orbit coupling, a wide gap in r²SCAN of an oxide of Bi is typically within about 10% of the measured edge of absorption."], "on_the_method": {"known_error": "In our only tests with gaps over 1 eV in r²SCAN, on three oxides and TiCoSb, whose gaps reach 2.2 eV, it fell short of all 14 measured coefficients, typically by a third."}}, "run_times": {"this_property": ["r²SCAN+SOC single point with band energies, 3 runs (20 atoms, 36 k-points): from 28 s (bands at 7 k-points) to 2.2 min (bands at 97 k-points) on 16 vCPUs (AMD EPYC), summing to 3.6 min.", "BoltzTraP2, band interpolation and Boltzmann transport (20 atoms, 20 bands, 108 irreducible k-points): 9 s on 4 vCPUs (AMD EPYC).", "BoltzTraP2, band interpolation and search for valleys (20 atoms, 20 bands, 108 irreducible k-points): 4 s on 4 vCPUs (AMD EPYC).", "Together these used 59 vCPU-minutes."]}}